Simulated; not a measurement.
{"formula": "CuMn2Ti3(PO4)6", "space_group": "P1", "property": "electric field gradients and quadrupole couplings", "method": {"name": "r²SCAN+U (U = 1.7 eV on Mn and 1.4 eV on Ti)", "program": "dft", "known_error": "In our tests on 74 crystals, none a known magnet or with a U, 83 quadrupole couplings lay typically 10% from the measured ones, but small ones can be far off, and in four salts with nearly degenerate d orbitals Fe's Mössbauer splittings were mostly 1.6 to 3 times too large."}, "notes": ["The gradients are for atoms at rest. Vzz is the tensor's principal value of largest size. A coupling is the size of eQVzz/h, for the isotope's tabulated quadrupole moment Q (Stone, IAEA, INDC(NDS)-0833, 2021). A site's number counts its element's sites in the structure's order.", "The gradients are those of the magnetic state, whose order, uneven filling of the orbitals or slight distortion can give a site a gradient or an asymmetry that the structure's symmetry forbids. Where it makes a site's atoms differ, the largest is given. An NQR line leaves out the hyperfine field of that order, which would split it.", "The remaining notes are on the crystal's structure and ground state.", "r²SCAN binds monovalent Cu in oxides too weakly against divalent Cu and the metal, by about 0.1 eV for each Cu atom in our test against measurement. So it makes Cu₂O unstable against CuO and Cu, though the real one is stable.", "r²SCAN+U can choose the wrong magnetic order, or give one to a crystal that really has none."], "caution": "Some of these results are doubtful; see the notes after them.", "structure": {"cell": {"a": 8.507, "b": 8.524, "c": 8.535, "alpha": 90.73, "beta": 119.28, "gamma": 119.36}, "sites": [["Cu", "1a", 0, 0, 0], ["Mn", "1a", 0.2892, 0.8671, 0.1492], ["Mn", "1a", 0.2957, 0.3633, 0.6538], ["Ti", "1a", 0.003, 0.5063, 0.5082], ["Ti", "1a", 0.5832, 0.7177, 0.2967], ["Ti", "1a", 0.5917, 0.2149, 0.8017], ["P", "1a", 0.087, 0.9079, 0.6942], ["P", "1a", 0.0984, 0.4041, 0.9086], ["P", "1a", 0.5023, 0.8104, 0.6088], ["P", "1a", 0.5083, 0.3204, 0.4087], ["P", "1a", 0.7939, 0.6072, 0.11], ["P", "1a", 0.7998, 0.1077, 0.1955], ["O", "1a", 0.1067, 0.9102, 0.8817], ["O", "1a", 0.1097, 0.7505, 0.6425], ["O", "1a", 0.1289, 0.4382, 0.7436], ["O", "1a", 0.1307, 0.2519, 0.9613], ["O", "1a", 0.2675, 0.5994, 0.0722], ["O", "1a", 0.2699, 0.1013, 0.7144], ["O", "1a", 0.3004, 0.6166, 0.5671], ["O", "1a", 0.3535, 0.1336, 0.2492], ["O", "1a", 0.4716, 0.303, 0.57], ["O", "1a", 0.4788, 0.8101, 0.4164], ["O", "1a", 0.4923, 0.979, 0.6608], ["O", "1a", 0.4933, 0.4856, 0.3492], ["O", "1a", 0.6149, 0.9429, 0.2045], ["O", "1a", 0.6178, 0.445, 0.9156], ["O", "1a", 0.6708, 0.6705, 0.1476], ["O", "1a", 0.6796, 0.1706, 0.0342], ["O", "1a", 0.7, 0.8234, 0.7606], ["O", "1a", 0.7437, 0.3808, 0.4934], ["O", "1a", 0.8676, 0.8666, 0.5285], ["O", "1a", 0.87, 0.3545, 0.8478], ["O", "1a", 0.8817, 0.5271, 0.2668], ["O", "1a", 0.9288, 0.0567, 0.1628], ["O", "1a", 0.9607, 0.2686, 0.3912], ["O", "1a", 0.9847, 0.765, 0.1124]], "relaxed_in": "r²SCAN+U (U = 1.7 eV on Mn and 1.4 eV on Ti)", "starting_structure": "a calculated one from the Materials Project"}, "values": {"sites": {"Cu": {"Vzz_1e21_V_per_m2": 27.8, "asymmetry": 0.14, "Vzz_axis": "towards a neighbouring O", "isotope": "63Cu", "quadrupole_coupling_size_MHz": 148, "highest_NQR_line_MHz": 74.1}, "Mn1": {"Vzz_1e21_V_per_m2": -3.08, "asymmetry": 0.79, "isotope": "55Mn", "quadrupole_coupling_size_MHz": 24.6, "highest_NQR_line_MHz": 6.72}, "Mn2": {"Vzz_1e21_V_per_m2": -4.3, "asymmetry": 0.34, "isotope": "55Mn", "quadrupole_coupling_size_MHz": 34.3, "highest_NQR_line_MHz": 10.1}, "Ti1": {"Vzz_1e21_V_per_m2": 1.62, "asymmetry": 0.88, "isotope": "49Ti", "quadrupole_coupling_size_MHz": 9.66, "highest_NQR_line_MHz": 1.9}, "Ti2": {"Vzz_1e21_V_per_m2": -1.34, "asymmetry": 0.76, "isotope": "49Ti", "quadrupole_coupling_size_MHz": 7.98, "highest_NQR_line_MHz": 1.6}, "Ti3": {"Vzz_1e21_V_per_m2": -1.21, "asymmetry": 0.43, "isotope": "49Ti", "quadrupole_coupling_size_MHz": 7.23, "highest_NQR_line_MHz": 1.52}, "P1": {"Vzz_1e21_V_per_m2": 1.78, "asymmetry": 0.93}, "P2": {"Vzz_1e21_V_per_m2": -3.61, "asymmetry": 0.25}, "P3": {"Vzz_1e21_V_per_m2": -3.58, "asymmetry": 0.24}, "P4": {"Vzz_1e21_V_per_m2": -2.88, "asymmetry": 0.56}, "P5": {"Vzz_1e21_V_per_m2": -2.74, "asymmetry": 0.61}, "P6": {"Vzz_1e21_V_per_m2": -2.74, "asymmetry": 0.44}, "O1": {"Vzz_1e21_V_per_m2": 9.61, "asymmetry": 0.75, "isotope": "17O", "quadrupole_coupling_size_MHz": 5.95, "highest_NQR_line_MHz": 1.64}, "O2": {"Vzz_1e21_V_per_m2": 9.68, "asymmetry": 0.11, "isotope": "17O", "quadrupole_coupling_size_MHz": 5.99, "highest_NQR_line_MHz": 1.79}, "O3": {"Vzz_1e21_V_per_m2": 9.49, "asymmetry": 0.55, "isotope": "17O", "quadrupole_coupling_size_MHz": 5.87, "highest_NQR_line_MHz": 1.67}, "O4": {"Vzz_1e21_V_per_m2": 9.06, "asymmetry": 0.26, "isotope": "17O", "quadrupole_coupling_size_MHz": 5.61, "highest_NQR_line_MHz": 1.66}, "O5": {"Vzz_1e21_V_per_m2": 9.33, "asymmetry": 0.62, "isotope": "17O", "quadrupole_coupling_size_MHz": 5.78, "highest_NQR_line_MHz": 1.63}, "O6": {"Vzz_1e21_V_per_m2": 9.44, "asymmetry": 0.67, "isotope": "17O", "quadrupole_coupling_size_MHz": 5.84, "highest_NQR_line_MHz": 1.63}, "O7": {"Vzz_1e21_V_per_m2": 9.32, "asymmetry": 0.51, "isotope": "17O", "quadrupole_coupling_size_MHz": 5.77, "highest_NQR_line_MHz": 1.66}, "O8": {"Vzz_1e21_V_per_m2": 9.39, "asymmetry": 0.36, "isotope": "17O", "quadrupole_coupling_size_MHz": 5.81, "highest_NQR_line_MHz": 1.7}, "O9": {"Vzz_1e21_V_per_m2": 9.22, "asymmetry": 0.72, "isotope": "17O", "quadrupole_coupling_size_MHz": 5.71, "highest_NQR_line_MHz": 1.58}, "O10": {"Vzz_1e21_V_per_m2": 9.22, "asymmetry": 0.58, "isotope": "17O", "quadrupole_coupling_size_MHz": 5.71, "highest_NQR_line_MHz": 1.62}, "O11": {"Vzz_1e21_V_per_m2": 9.7, "asymmetry": 0.03, "isotope": "17O", "quadrupole_coupling_size_MHz": 6.01, "highest_NQR_line_MHz": 1.8}, "O12": {"Vzz_1e21_V_per_m2": 9.91, "asymmetry": 0.12, "isotope": "17O", "quadrupole_coupling_size_MHz": 6.14, "highest_NQR_line_MHz": 1.84}, "O13": {"Vzz_1e21_V_per_m2": 9.51, "asymmetry": 0.59, "isotope": "17O", "quadrupole_coupling_size_MHz": 5.88, "highest_NQR_line_MHz": 1.67}, "O14": {"Vzz_1e21_V_per_m2": 9.3, "asymmetry": 0.66, "isotope": "17O", "quadrupole_coupling_size_MHz": 5.76, "highest_NQR_line_MHz": 1.61}, "O15": {"Vzz_1e21_V_per_m2": 9.68, "asymmetry": 0.13, "isotope": "17O", "quadrupole_coupling_size_MHz": 5.99, "highest_NQR_line_MHz": 1.79}, "O16": {"Vzz_1e21_V_per_m2": 9.82, "asymmetry": 0.06, "isotope": "17O", "quadrupole_coupling_size_MHz": 6.08, "highest_NQR_line_MHz": 1.82}, "O17": {"Vzz_1e21_V_per_m2": 8.89, "asymmetry": 0.25, "isotope": "17O", "quadrupole_coupling_size_MHz": 5.5, "highest_NQR_line_MHz": 1.63}, "O18": {"Vzz_1e21_V_per_m2": 9.27, "asymmetry": 0.09, "isotope": "17O", "quadrupole_coupling_size_MHz": 5.74, "highest_NQR_line_MHz": 1.72}, "O19": {"Vzz_1e21_V_per_m2": 10.0, "asymmetry": 0.11, "isotope": "17O", "quadrupole_coupling_size_MHz": 6.21, "highest_NQR_line_MHz": 1.86}, "O20": {"Vzz_1e21_V_per_m2": 9.89, "asymmetry": 0.04, "isotope": "17O", "quadrupole_coupling_size_MHz": 6.12, "highest_NQR_line_MHz": 1.84}, "O21": {"Vzz_1e21_V_per_m2": 9.47, "asymmetry": 0.05, "isotope": "17O", "quadrupole_coupling_size_MHz": 5.86, "highest_NQR_line_MHz": 1.76}, "O22": {"Vzz_1e21_V_per_m2": 10.6, "asymmetry": 0.25, "isotope": "17O", "quadrupole_coupling_size_MHz": 6.56, "highest_NQR_line_MHz": 1.94}, "O23": {"Vzz_1e21_V_per_m2": 9.63, "asymmetry": 0.57, "isotope": "17O", "quadrupole_coupling_size_MHz": 5.96, "highest_NQR_line_MHz": 1.69}, "O24": {"Vzz_1e21_V_per_m2": 9.31, "asymmetry": 0.44, "isotope": "17O", "quadrupole_coupling_size_MHz": 5.76, "highest_NQR_line_MHz": 1.67}}}, "ground_state": {"method": "r²SCAN+U", "program": "dft", "energy_above_hull_meV_per_atom": 28, "magnetic_order": "ferrimagnetic", "kind_of_order_is_decided_in_this_method": false}, "notes_on_the_results": {"notes": ["By Löwdin's projections, Cu's d orbitals hold 9.19 electrons, and dxy + dx²−y² − (dxz + dyz)/2 − dz² is +0.73, with z along the axis of Vzz. These counts move charge from anions to cations, so they compare only between sites with like neighbours, and to about 0.03 electron. A positive imbalance makes Vzz more positive, but uneven p orbitals, which aren't counted, often outweigh it.", "Where the asymmetry is near 1, Vzz's sign and axis say little.", "The remaining notes are on the crystal's structure and ground state.", "The crystal's relaxation began in space group R3 with 36 atoms in the primitive cell, and didn't keep that symmetry.", "The magnetic order is undecided, since the lowest states are too close to rank with confidence.", "The crystal has moments on Cu, which has no U, and in our tests on such compounds the gap in r²SCAN+U was typically a third of HSE06's."]}, "run_times": {"this_property": ["r²SCAN+U single point with electric field gradients (36 atoms, 108 k-points, spin-polarised): 2.8 min on 16 vCPUs (AMD EPYC).", "r²SCAN+U single point (36 atoms, 108 k-points, spin-polarised): 3.0 min on 16 vCPUs (AMD EPYC).", "Together these used 93 vCPU-minutes."]}}